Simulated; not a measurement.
{"fragment": "chain-C6", "formula": "C6", "abbreviations": {"chain-C6": "a chain of bare carbon atoms, C6"}, "face": "Ir(211)", "about": "Part of a survey of atoms and small clusters of C, B, Si and P, some with N or O, which a precursor or co-reactant might leave in the thermal atomic layer deposition of Ir on itself. The slab was cut from the crystal at rev-vdW-DF2's lattice (a = 3.859 Å), and is 8.5 Å thick, with its lowest 50% of atoms held. It has (111) terraces three atoms wide, between (100) steps. In rev-vdW-DF2's tests of this slab with Cl, CO and an adatom, a finer k-mesh than the energies' moved an energy of adsorption by up to 0.008 eV (0.4%), a wider cell (where the site was the same) by 0.009 eV (0.5%), and more held layers by 0.02 eV (1.2%), where the percentages are of those energies' mean size.", "method": "Plane-wave PAW DFT. rev-vdW-DF2 made the structures and vibrations, from starts that learned potentials proposed, and r²SCAN+rVV10, optB88-vdW and RPBE are single points on those structures. optB88-vdW is close kin to rev-vdW-DF2, so their agreement shows little, and RPBE has no dispersion, so it binds large fragments too weakly. A star marks what is adsorbed. Each fragment is alone in its cell on a clean face, where a film that grows is crowded and rough. Energies are electronic, with no zero-point energy unless they say so. The slab is Ir72, with its lowest 36 atoms held, in a cell of 1.09 nm² by 25 Å, with a dipole correction. Its k-mesh is 2×2 shifted for structures and 3×3 shifted for energies, which are extrapolated from a Gaussian smearing of 0.2 eV. Each energy had a search for lower electronic states. rev-vdW-DF2's also tested for a magnet, and the other methods have spin only where it found one. Free molecules and solids were relaxed in rev-vdW-DF2 too, in cells and meshes of their own, and each method has one cutoff for them and the slab. Atoms count as bonded within 1.22 times the sum of their covalent radii plus 0.1 Å, and hollows of different stacking aren't told apart. Wavenumbers are with the slab held still, so by the reduced mass the stretch of a bond to one of its atoms is too low, by up to about half where that atom is much the lighter.", "search": "The learned potential PET-MAD relaxed 112 starts, which were made by docking it at random sites. It then tried 96 changes to the lowest. Another learned potential relaxed 144 more starts. DFT relaxed 5 of the proposed structures.", "known_errors": ["Against 9 binding energies of H, O and small molecules on Ru, Rh and Ir, derived from measurements, the mean absolute error was 0.33 eV (29% of the mean size) in rev-vdW-DF2, 0.49 (43%) in r²SCAN+rVV10, 0.33 (29%) in optB88-vdW and 0.29 (25%) in RPBE. In rev-vdW-DF2, all of them were too strong. RPBE's error is mostly that of NH₃ and two alkanes, which it binds too weakly or not at all. In rev-vdW-DF2, 7 differences between them of over 0.2 eV (0.61 on average) were 25% off, and 100% had the right sign. So rev-vdW-DF2 missed our pass mark (0.2 eV and 25%, with differences under 50% off and 85% right in sign). Trends between faces are barely tested. No measured case had a halogen, a precursor or a large ligand, or was on Mo or a compound.", "No measured case had B, Si, P, a bare cluster or a C–C scission, and the error in an energy of formation grows with each atom.", "A random 75 early fragments were searched again, about three times as hard and from another seed. In rev-vdW-DF2 that found a state over 0.1 eV lower (3% of a mean formation energy) in 6 of them, by at most 0.8 eV. The larger ones among them had had about 50 to 65 starts on PET-MAD, where later ones have 112."], "first_starts_that_became_something_else_on_PET-MAD": {"cyclo[C(C)CCCC]*": 1, "cyclo[C(CC)CCC]*": 1}, "formation_energy_eV": {"reaction": "6 CH4(g) → chain-C6* + 12 H2(g)", "rev-vdW-DF2": 9.2, "r²SCAN+rVV10": 9.87, "optB88-vdW": 9.65, "RPBE": 11.4, "range": "2.20 eV, 22% of their mean size (0.67 eV without RPBE)", "signs": "agree"}, "formation_energy_per_atom_eV": {"rev-vdW-DF2": 1.53, "r²SCAN+rVV10": 1.65, "optB88-vdW": 1.61, "RPBE": 1.9}, "in_rev-vdW-DF2": {"bonded": "C to 4 Ir; C to 2 Ir (×5)", "bonds_to_the_slab_Å": {"C1–Ir(s)": [2.05, 2.07, 2.39, 2.5], "C2–Ir(s)": [2.08, 2.18], "C3–Ir(s)": [2.13, 2.28], "C4–Ir(s)": [2.13, 2.15], "C5–Ir(s)": [2.13, 2.2], "C6–Ir(s)": [1.93, 2.0]}, "own_bonds_Å": {"C1–C2": 1.42, "C2–C3": 1.46, "C3–C4": 1.48, "C4–C5": 1.46, "C5–C6": 1.43}, "bader_charge_e": -1.33, "bader_charges_e": {"C1": -0.28, "C2": -0.27, "C3": -0.12, "C4": -0.19, "C5": -0.16, "C6": -0.32}, "work_function_eV": {"clean": 5.53, "with_it": 5.51}, "d_band_centre_of_the_bonded_atoms_when_clean_eV": -2.1, "largest_move_of_a_slab_atom_Å": 0.22, "wavenumbers_cm-1": "211 342 374 402 426 442 460 466 472 525 572 598 634 849 953 1132 1206 1270", "poses_and_their_eV_above_it_on_the_structures_mesh": [["C to 4 Ir; C to 2 Ir (×5)", 0.0], ["C to 2 Ir; C to 1 Ir (×2); C to 3 Ir", 0.22], ["C to 3 Ir (×2); C to 2 Ir (×3); C to 1 Ir", 0.27], ["C to 2 Ir (×2); C to 1 Ir (×2)", 0.3], ["C to 3 Ir; C to 2 Ir", 0.64]], "structure_Å": "C1 0.00 0.00 0.37; C2 1.19 -0.71 0.67; C3 2.64 -0.78 0.57; C4 3.22 -2.15 0.64; C5 4.65 -2.45 0.54; C6 4.92 -3.84 0.37; Ir(s) 1.63 -0.50 -1.46; Ir(s) -0.45 1.23 -1.23; Ir(s) -1.96 -0.53 0.07; Ir(s) 0.11 -2.36 0.03; Ir(s) 4.00 0.42 -0.54; Ir(s) 3.72 -2.23 -1.45; Ir(s) 2.23 -3.94 0.06; Ir(s) 6.14 -1.39 -0.54; Ir(s) 5.91 -3.98 -1.36; Ir(s) 4.42 -5.69 0.07"}, "run_times": ["a search for a fragment's poses with the learned potential PET-MAD (78 atoms): 462 s on 16 vCPUs (Intel Xeon).", "relaxations with a learned potential, and not DFT (78 atoms): 13 s on one shared H100.", "rev-vdW-DF2 relaxation of a slab, 6 runs (72 to 78 atoms): 37 to 239 s each on 16 vCPUs (AMD EPYC, Intel Xeon).", "rev-vdW-DF2 single point on a slab, with a search for lower electronic states, 3 runs (72 to 78 atoms): 23 to 353 s each on 16 vCPUs (AMD EPYC).", "r²SCAN+rVV10 single point on a slab, with a search for lower electronic states, 2 runs (72 to 78 atoms): 120 to 183 s each on 16 vCPUs (AMD EPYC).", "optB88-vdW single point on a slab, with a search for lower electronic states, 2 runs (72 to 78 atoms): 48 to 149 s each on 16 vCPUs (AMD EPYC, Intel Xeon).", "RPBE single point on a slab, with a search for lower electronic states, 2 runs (72 to 78 atoms): 37 to 125 s each on 16 vCPUs (AMD EPYC, Intel Xeon).", "rev-vdW-DF2 force constants of an adsorbate by finite differences in the DFT code (78 atoms): 835 s on 16 vCPUs (Intel Xeon)."]}